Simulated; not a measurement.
{"material": "amorphous SiO₂/largely crystalline HfO₂ with an oxide layer of 50% Na and 50% Tc, at 10.9×10¹⁴ cations/cm²", "family": "thinner and thicker dipole layers between amorphous silica and largely crystalline hafnia", "design": {"dopant": "Na", "codopant": "Tc", "share": 50, "cations": 12}, "added_cations_1e14_per_cm2": {"Na": 5.44, "Tc": 5.44}, "method": "Learned potentials made this structure. NEP89 quenched the two films, and PET-MAD relaxed them, and then, with every mass set to 25 u, melted the middle of the stack at 5000 K, held it at 3200 K for 4.5 ps, cooled it to 1400 K in 9 ps and then to 100 K, and relaxed it. r²SCAN at 500 eV (PAW, Γ point, dipole correction) then relaxed it for up to 12 steps, towards 0.12 eV/Å. Atoms tagged 0 stayed where the potentials put them, and those tagged 2 moved as one body. The undoped stacks' and crystalline oxides' values were calculated beforehand in the DFT code, with the same PAW files. A threshold shift is the vacuum step of a blank, which is the same stack with a layer of HfO₂, less this stack's. In trials with Tc alone, at eight cations a cell, no chain of bonds joined the silica to the hafnia in 8 of 11 cells. The shift of such a cell is that of two separate faces with the oxide between them, and not of a bonded gate stack. The blank's layer has as many cations as this one. What HSE06 adds to the blank is taken from a blank with eight. No cell was tested for whether bonds still join the silica to the hafnia.", "check_against_measurements": "At this dose the method failed its check. With La, Al and Y, mean shifts from the blank were 0.37 V off, where predicting no shift gives 0.29, though the three came out in the measured order. From the stack with no layer, which wasn't the check's zero, they were 0.20 V off. The measured values were interpolated or scaled from other doses, and the other elements and quantities are unchecked at this one. No measured shift was compared for Na. No measured shift was compared for Tc.", "limits": "There is no silicon channel, gate metal or fixed charge, and the layer was put at the interface by hand. The potentials have no explicit long-range electrostatics. PET-MAD's energies favour large dipoles more than r²SCAN's do, so it probably exaggerates differences between layers. The slab's free faces can set its gap. The melt's height is fixed by an assumed volume for each oxide, which the added thickness mostly repeats.", "note": "This is one small glass. Its step scatters from glass to glass by 0.6 to 1.2 V, depending on the layer, so only the mean of many is a prediction. A state's shares are as the DFT code divides it among the atoms, and another division would give other shares.", "zero_of_the_shifts": "The blank only adds HfO₂ to HfO₂, which should shift nothing, yet its vacuum step lies 0.41 ± 0.05 V from that of the stack with no layer, for an unknown cause. So the zero of these shifts is unsure by about that much, and those from the blank were mostly more negative than the measured ones.", "left_out_of_the_mean_because": "the gap was under 0.2 eV", "r2SCAN": {"vacuum_step_hafnia_less_silica_eV": -3.49, "slab_gap_eV": 0.068, "highest_filled_state_shares": {"Si": 0.05, "O": 0.95, "Hf": 0.0, "Na": 0.0, "Tc": 0.0}, "lowest_empty_state_shares": {"Si": 0.0, "O": 0.49, "Hf": 0.02, "Na": 0.0, "Tc": 0.48}, "threshold_shift_V": 1.827, "largest_force_left_eV_per_angstrom": 0.165, "dopants": {"Na": {"effective_coordination_number": 3.97, "oxygen_bond_angstrom": 2.338, "share_of_its_oxygens_on_Si": 0.39, "share_of_its_oxygens_on_Hf": 0.06}, "Tc": {"effective_coordination_number": 3.9, "oxygen_bond_angstrom": 1.716, "share_of_its_oxygens_on_Si": 0.0, "share_of_its_oxygens_on_Hf": 0.38}}, "Si_O_Si_bridges": 47, "oxygens_on_one_Si": 3, "O_O_bonds": 0}, "structure_from_the_learned_potentials": {"cell_angstrom": [10.5, 10.5, 32.0], "elements": "Si O O Si O O O O O O O O O O Si O O O O Si O Si O Si O O O Si O O Si O Si Si O O O O O Si O O Si Si Si Si Si O O O O O O Si Si O O O Si Si Si Si O O O O O O Si Si O O O O O Hf O O Hf Hf O O O Hf Hf O Hf O Hf O O Hf O O O O O O O O O O Hf Hf O Hf O Hf Hf Hf O O Hf O O O O O O O O Hf O O O O O O Hf O O Hf O Hf Hf O Hf O Hf Hf Hf O O O O O O Na O Tc O O O Na Na O O O O O O O O O O Na Tc Tc Na Tc Na O O O O Tc Tc O O O", "tags": "011000001100101101111111010100100110011011101011111001101100001100000110122221121212221222111222221221211121111121112211121121211222111122212122111111111111111111111111111111111111", "positions_angstrom": [[5.218, 5.362, 7.906], [1.596, 6.241, 11.457], [8.177, 4.108, 9.446], [4.324, 3.213, 6.017], [1.137, 1.319, 5.833], [6.629, 0.207, 6.035], [0.399, 10.289, 7.987], [4.559, 6.758, 7.347], [1.308, 4.346, 9.713], [2.606, 1.097, 12.308], [2.836, 3.386, 5.375], [2.194, 7.564, 6.563], [0.827, 8.319, 9.957], [7.838, 1.337, 8.153], [0.896, 2.899, 9.042], [9.83, 6.104, 10.059], [4.456, 1.588, 6.146], [8.843, 9.098, 9.372], [5.11, 6.556, 12.015], [8.994, 1.155, 12.054], [5.351, 5.424, 9.516], [4.697, 9.594, 9.26], [4.17, 10.161, 10.671], [6.458, 2.552, 11.652], [0.028, 6.51, 5.414], [8.737, 10.097, 12.465], [10.154, 7.907, 7.568], [0.3, 7.066, 10.886], [5.563, 3.87, 5.141], [4.366, 4.037, 7.44], [1.347, 1.983, 11.832], [4.326, 9.26, 6.194], [7.028, 4.199, 5.843], [8.799, 5.489, 8.906], [10.129, 7.774, 12.185], [3.38, 8.829, 8.559], [7.637, 2.713, 6.051], [7.725, 6.74, 8.899], [5.17, 1.698, 12.181], [1.472, 2.885, 6.112], [3.597, 4.548, 11.143], [7.634, 7.971, 11.32], [7.551, 8.135, 9.696], [0.607, 7.782, 6.245], [2.009, 4.669, 11.124], [0.201, 0.11, 6.366], [8.669, 8.466, 12.492], [6.114, 4.155, 11.873], [10.499, 1.49, 12.616], [7.752, 2.096, 12.618], [7.564, 9.574, 19.088], [1.792, 2.91, 7.703], [9.182, 0.542, 6.054], [5.075, 5.239, 11.126], [8.34, 2.381, 9.331], [9.522, 5.233, 7.464], [6.789, 2.254, 10.136], [1.348, 1.841, 10.211], [10.381, 8.952, 8.8], [7.81, 1.194, 6.551], [5.103, 0.162, 6.587], [3.623, 8.076, 7.134], [9.896, 2.671, 8.582], [9.082, 1.427, 10.495], [5.194, 0.178, 8.195], [0.514, 9.245, 5.53], [6.644, 5.122, 7.138], [0.252, 3.848, 5.638], [9.777, 5.136, 5.877], [4.1, 0.467, 12.12], [1.466, 3.579, 12.204], [8.309, 4.967, 5.155], [2.757, 1.654, 15.113], [5.466, 8.317, 25.034], [5.467, 5.598, 24.85], [1.969, 6.853, 26.432], [1.968, 5.599, 24.85], [0.426, 2.229, 19.62], [8.943, 5.636, 22.664], [5.464, 1.597, 26.423], [7.213, 9.645, 23.241], [3.714, 0.304, 26.788], [3.681, 9.988, 22.977], [7.215, 9.435, 25.32], [0.216, 4.19, 25.338], [1.963, 3.072, 25.041], [1.81, 0.798, 19.648], [7.213, 2.745, 26.857], [8.963, 1.597, 26.426], [8.966, 3.076, 25.045], [5.386, 1.807, 21.255], [5.642, 0.408, 22.648], [4.057, 3.654, 19.11], [7.215, 7.999, 26.854], [1.959, 0.349, 24.837], [8.97, 5.604, 24.856], [8.963, 0.35, 24.837], [1.968, 8.319, 25.034], [8.897, 9.366, 21.269], [0.214, 2.744, 26.859], [5.464, 0.346, 24.836], [3.583, 8.783, 19.262], [3.716, 4.187, 25.33], [1.76, 0.428, 22.768], [0.348, 4.383, 23.162], [5.394, 5.732, 22.68], [3.717, 8.001, 26.852], [2.088, 5.825, 22.79], [7.033, 3.123, 21.465], [0.334, 3.112, 21.455], [7.214, 6.876, 22.692], [5.264, 7.078, 21.046], [5.467, 6.851, 26.433], [8.851, 5.039, 18.306], [0.204, 9.575, 23.134], [0.19, 6.888, 22.903], [7.213, 0.303, 26.793], [3.719, 5.556, 26.805], [4.154, 9.908, 16.74], [5.744, 4.532, 21.194], [1.568, 4.773, 20.896], [3.717, 9.436, 25.316], [3.654, 4.558, 23.186], [9.04, 6.883, 20.992], [7.217, 5.556, 26.81], [7.004, 7.004, 19.09], [8.967, 8.322, 25.042], [2.153, 1.859, 21.447], [8.842, 0.315, 22.74], [5.466, 3.072, 25.038], [0.224, 5.557, 26.813], [1.963, 1.597, 26.424], [7.243, 4.4, 23.226], [3.821, 8.409, 21.394], [7.152, 7.972, 21.006], [7.315, 1.663, 22.919], [0.218, 9.438, 25.318], [0.211, 0.303, 26.793], [8.969, 6.854, 26.438], [0.122, 8.145, 21.383], [7.216, 4.19, 25.335], [3.716, 7.133, 23.012], [3.714, 2.745, 26.854], [0.221, 8.0, 26.852], [6.033, 8.662, 9.452], [5.19, 1.924, 17.374], [10.425, 10.031, 19.22], [5.948, 8.423, 12.973], [8.084, 7.92, 13.86], [7.953, 6.369, 17.752], [6.691, 2.747, 19.36], [8.512, 1.299, 20.7], [4.867, 7.334, 17.061], [9.919, 3.168, 17.79], [3.278, 7.963, 11.981], [1.742, 9.784, 21.059], [9.018, 7.59, 17.215], [1.724, 0.698, 17.552], [0.823, 10.124, 15.089], [1.08, 4.726, 18.237], [2.18, 8.016, 16.871], [8.991, 4.002, 21.306], [7.046, 5.844, 16.418], [8.693, 1.185, 17.924], [5.66, 9.496, 21.228], [9.784, 8.418, 15.294], [8.812, 0.222, 19.31], [1.623, 5.854, 19.381], [6.957, 5.813, 13.495], [5.0, 2.278, 19.027], [4.88, 0.731, 15.088], [3.812, 0.952, 19.408], [10.475, 1.599, 22.732], [0.151, 2.223, 15.816], [4.38, 9.893, 13.25], [1.368, 1.042, 15.861], [3.695, 8.457, 17.508], [3.165, 6.236, 18.853], [0.517, 7.178, 19.241], [2.068, 7.207, 21.162]]}, "structure_after_r2SCAN": {"cell_angstrom": [10.5, 10.5, 32.0], "elements": "Si O O Si O O O O O O O O O O Si O O O O Si O Si O Si O O O Si O O Si O Si Si O O O O O Si O O Si Si Si Si Si O O O O O O Si Si O O O Si Si Si Si O O O O O O Si Si O O O O O Hf O O Hf Hf O O O Hf Hf O Hf O Hf O O Hf O O O O O O O O O O Hf Hf O Hf O Hf Hf Hf O O Hf O O O O O O O O Hf O O O O O O Hf O O Hf O Hf Hf O Hf O Hf Hf Hf O O O O O O Na O Tc O O O Na Na O O O O O O O O O O Na Tc Tc Na Tc Na O O O O Tc Tc O O O", "tags": "011000001100101101111111010100100110011011101011111001101100001100000110122221121212221222111222221221211121111121112211121121211222111122212122111111111111111111111111111111111111", "positions_angstrom": [[5.218, 5.362, 7.906], [1.555, 6.228, 11.467], [8.188, 4.098, 9.47], [4.324, 3.213, 6.017], [1.137, 1.319, 5.833], [6.629, 0.207, 6.035], [0.399, 10.289, 7.987], [4.559, 6.758, 7.347], [1.264, 4.338, 9.713], [2.623, 1.134, 12.358], [2.836, 3.386, 5.375], [2.194, 7.564, 6.563], [0.824, 8.311, 9.962], [7.838, 1.337, 8.153], [0.895, 2.883, 9.037], [9.796, 6.093, 10.092], [4.456, 1.588, 6.146], [8.845, 9.087, 9.384], [5.104, 6.517, 11.926], [8.98, 1.143, 12.05], [5.323, 5.372, 9.509], [4.699, 9.592, 9.245], [4.134, 10.147, 10.651], [6.448, 2.498, 11.644], [0.028, 6.51, 5.414], [8.668, 10.1, 12.469], [10.154, 7.907, 7.568], [0.27, 7.073, 10.894], [5.563, 3.87, 5.141], [4.366, 4.037, 7.44], [1.334, 1.969, 11.845], [4.326, 9.26, 6.194], [7.028, 4.199, 5.843], [8.794, 5.479, 8.898], [10.088, 7.781, 12.184], [3.38, 8.829, 8.559], [7.637, 2.713, 6.051], [7.713, 6.726, 8.909], [5.199, 1.598, 12.166], [1.472, 2.885, 6.112], [3.53, 4.5, 11.149], [7.626, 7.937, 11.317], [7.547, 8.132, 9.691], [0.607, 7.782, 6.245], [1.945, 4.654, 11.13], [0.201, 0.11, 6.366], [8.632, 8.479, 12.506], [6.052, 4.09, 11.825], [10.496, 1.43, 12.642], [7.766, 2.12, 12.606], [6.047, 9.366, 18.796], [1.792, 2.91, 7.703], [9.182, 0.542, 6.054], [5.006, 5.173, 11.097], [8.35, 2.365, 9.328], [9.522, 5.233, 7.464], [6.804, 2.214, 10.134], [1.351, 1.836, 10.227], [10.381, 8.952, 8.8], [7.81, 1.194, 6.551], [5.103, 0.162, 6.587], [3.623, 8.076, 7.134], [9.898, 2.656, 8.58], [9.106, 1.421, 10.497], [5.194, 0.178, 8.195], [0.514, 9.245, 5.53], [6.644, 5.122, 7.138], [0.252, 3.848, 5.638], [9.777, 5.136, 5.877], [4.085, 0.42, 12.109], [1.391, 3.571, 12.218], [8.309, 4.967, 5.155], [1.643, 1.408, 15.213], [3.926, 7.448, 24.935], [3.927, 4.729, 24.751], [0.429, 5.983, 26.332], [0.428, 4.73, 24.751], [-1.12, 1.584, 19.467], [7.424, 4.84, 22.616], [3.924, 0.728, 26.324], [5.693, 8.745, 23.058], [2.174, -0.565, 26.689], [2.115, 9.161, 22.842], [5.675, 8.565, 25.221], [-1.324, 3.32, 25.238], [0.423, 2.203, 24.942], [0.232, 0.131, 19.507], [5.673, 1.875, 26.758], [7.423, 0.728, 26.327], [7.426, 2.206, 24.946], [3.792, 1.084, 21.241], [4.076, -0.376, 22.542], [2.554, 2.908, 19.087], [5.675, 7.129, 26.754], [0.419, -0.521, 24.737], [7.43, 4.734, 24.757], [7.423, -0.519, 24.738], [0.428, 7.45, 24.934], [7.421, 8.666, 21.091], [-1.326, 1.874, 26.76], [3.924, -0.523, 24.737], [2.046, 8.08, 19.205], [2.176, 3.318, 25.231], [0.205, -0.366, 22.636], [-1.18, 3.548, 23.072], [3.871, 4.916, 22.605], [2.178, 7.131, 26.753], [0.562, 5.017, 22.707], [5.503, 2.342, 21.404], [-1.269, 2.319, 21.367], [5.693, 6.038, 22.771], [3.832, 6.342, 21.046], [3.927, 5.981, 26.333], [7.386, 4.556, 18.387], [-1.334, 8.754, 23.057], [-1.31, 6.068, 22.869], [5.673, -0.567, 26.694], [2.179, 4.686, 26.706], [2.664, 9.194, 16.649], [4.248, 3.774, 21.086], [-0.029, 4.021, 20.79], [2.177, 8.566, 25.217], [2.115, 3.715, 23.088], [7.491, 6.154, 21.043], [5.677, 4.686, 26.711], [5.682, 6.743, 19.145], [7.427, 7.452, 24.943], [0.562, 1.113, 21.355], [7.329, -0.47, 22.611], [3.926, 2.202, 24.939], [-1.316, 4.687, 26.714], [0.423, 0.728, 26.325], [5.693, 3.544, 23.154], [2.337, 7.592, 21.296], [5.687, 7.323, 21.222], [5.771, 0.806, 22.826], [-1.322, 8.568, 25.219], [-1.329, -0.567, 26.694], [7.429, 5.985, 26.339], [-1.395, 7.376, 21.351], [5.676, 3.32, 25.236], [2.204, 6.299, 22.933], [2.174, 1.875, 26.754], [-1.319, 7.131, 26.753], [6.03, 8.664, 9.458], [3.658, 1.164, 17.369], [8.856, 9.504, 18.872], [5.822, 8.226, 13.186], [8.0, 7.846, 13.816], [6.57, 5.953, 17.838], [5.171, 1.902, 19.335], [7.151, 0.694, 20.658], [3.276, 6.59, 17.068], [8.467, 2.764, 17.461], [3.32, 7.948, 11.643], [0.04, 9.082, 20.896], [7.672, 7.059, 17.15], [0.344, 0.282, 17.432], [-0.074, 9.72, 14.904], [-0.336, 4.094, 18.058], [0.623, 7.345, 16.852], [7.434, 3.279, 21.239], [5.536, 5.452, 16.614], [7.242, 0.938, 17.743], [4.105, 8.791, 21.091], [9.214, 7.779, 15.608], [7.353, -0.118, 19.05], [0.105, 5.131, 19.312], [7.394, 5.851, 12.494], [3.454, 1.505, 19.012], [3.638, 0.214, 15.132], [2.254, 0.209, 19.398], [8.94, 0.8, 22.686], [-1.107, 1.752, 15.562], [4.256, 9.788, 13.216], [0.204, 0.68, 15.712], [2.166, 7.778, 17.449], [1.688, 5.523, 18.944], [-0.997, 6.473, 19.23], [0.542, 6.474, 21.137]]}, "run_times": ["melt and quench of 2 cells with the learned potential PET-MAD, 64 runs (180 atoms): 3,535 to 6,091 s each on 4 vCPUs (AMD EPYC).", "r²SCAN relaxation, 128 runs (180 atoms): 208 to 1,401 s each on 16 vCPUs (AMD EPYC, Intel Xeon).", "HSE06 single point (180 atoms): 2,008 s on 16 vCPUs (AMD EPYC)."]}